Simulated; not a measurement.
{"formula": "RbK2OBr", "space_group": "P4/mmm", "property": "electric field gradients and quadrupole couplings", "method": {"name": "r²SCAN+rVV10", "program": "dft", "known_error": "In our tests on 74 crystals, 83 quadrupole couplings of various elements lay typically 10% from the measured ones, and within 25% four times in five, though small ones can be far off."}, "notes": ["The gradients are for atoms at rest. Vzz is the tensor's principal value of largest size. A coupling is the size of eQVzz/h, for the isotope's tabulated quadrupole moment Q (Stone, IAEA, INDC(NDS)-0833, 2021)."], "caution": "The crystal's structure or ground state is in some doubt; see the notes after the results.", "structure": {"cell": {"a": 5.155, "c": 5.444}, "sites": [["Rb", "1a", 0, 0, 0], ["K", "2e", 0, 0.5, 0.5], ["O", "1b", 0, 0, 0.5], ["Br", "1c", 0.5, 0.5, 0]], "relaxed_in": "r²SCAN+rVV10", "starting_structure": "a calculated one from the Alexandria database"}, "values": {"sites": {"Rb": {"Vzz_1e21_V_per_m2": -18.6, "asymmetry": 0.0, "isotope": "87Rb", "quadrupole_coupling_size_MHz": 60.0, "highest_NQR_line_MHz": 30.0}, "K": {"Vzz_1e21_V_per_m2": -10.0, "asymmetry": 0.03, "isotope": "39K", "quadrupole_coupling_size_MHz": 14.6, "highest_NQR_line_MHz": 7.32}, "O": {"Vzz_1e21_V_per_m2": -0.65, "asymmetry": 0.0, "isotope": "17O", "quadrupole_coupling_size_MHz": 0.401, "highest_NQR_line_MHz": 0.12}, "Br": {"Vzz_1e21_V_per_m2": 1.94, "asymmetry": 0.0, "Vzz_axis": "along c", "isotope": "79Br", "quadrupole_coupling_size_MHz": 14.5, "highest_NQR_line_MHz": 7.25}}}, "ground_state": {"method": "r²SCAN+rVV10", "program": "dft", "energy_above_hull_meV_per_atom": 31, "magnetic_order": "none"}, "notes_on_the_results": {"notes": ["By Löwdin's projections, Br's p orbital along the axis of Vzz holds 1.91 electrons, and the two across it 1.92 each on average. These counts move charge from anions to cations, so they compare only between sites with like neighbours, and to about 0.03 electron. In our tests an imbalance of under 0.2 electron followed the gradient poorly.", "The remaining notes are on the crystal's structure and ground state.", "At its size, the gap in r²SCAN+rVV10 is typically 20 to 40% too narrow, by our tests, and can be under half the real one."]}, "run_times": {"this_property": ["r²SCAN+rVV10 single point with electric field gradients (5 atoms, 250 k-points): 10 s on 4 vCPUs (Intel Xeon).", "r²SCAN+rVV10 single point (5 atoms, 250 k-points): 12 s on 4 vCPUs (Intel Xeon).", "Together these used 88 vCPU-seconds."]}}